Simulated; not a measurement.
{"formula": "TaRh5Al4", "space_group": "P4/mmm", "property": "relaxed structure and formation energy", "method": {"name": "r²SCAN", "program": "dft", "known_error": "On alloys and other crystals with few anions or none in our tests, it missed measured formation enthalpies by 0.05 eV per atom and volumes by 1.5% on average. Its competing phases and elements may have used any of our builds. Put on one zero, their energies agreed within 0.13 meV per atom in nine of ten, but about one magnetic run in fifty ended in another state."}, "notes": ["A learned potential took the relaxation's first steps, and DFT finished it. No distortion of lower symmetry was looked for, except any that an order of spins or orbitals brings, so the crystal may be unstable against one.", "The values with spin–orbit coupling rest on a further run, with no atom moved. All the others leave it out.", "The hull is built from a list of measured and predicted phases of these elements, in the same method. Most of those were relaxed by a learned potential and then loosely by DFT, which in a few left the potential's cell as it was.", "In our tests the cohesive energies of 22 transition metals missed by 0.4 eV per atom on average, and a compound carries its elements' errors in proportion.", "The states at the Fermi level are averaged over about 0.1 eV.", "A label such as Rh1 counts that element's sites, in the structure's order.", "The formation energy is relative to bcc Ta, fcc Rh and fcc Al.", "Our list of phases has no other structure of this formula, so none was compared."], "structure": {"cell": {"a": 2.927, "c": 15.944}, "sites": [["Ta", "1a", 0, 0, 0], ["Rh", "1d", 0.5, 0.5, 0.5], ["Rh", "2h", 0.5, 0.5, 0.1196], ["Rh", "2h", 0.5, 0.5, 0.3113], ["Al", "2g", 0, 0, 0.2128], ["Al", "2g", 0, 0, 0.4046]], "relaxed_in": "r²SCAN", "before_relaxation": {"source": "a guess, made by putting other elements into a known structure and scaling its cell", "space_group": "P4/mmm", "cell": {"a": 2.951, "c": 16.071}, "sites": [["Ta", "1a", 0, 0, 0], ["Rh", "1d", 0.5, 0.5, 0.5], ["Rh", "2h", 0.5, 0.5, 0.1201], ["Rh", "2h", 0.5, 0.5, 0.3117], ["Al", "2g", 0, 0, 0.2128], ["Al", "2g", 0, 0, 0.4047]]}}, "values": {"formation_energy_eV_per_atom": -1.05, "energy_above_hull_meV_per_atom": 0, "cohesive_energy_eV_per_atom": 6.0, "band_gap_eV": 0.0, "states_at_fermi_level_per_eV_per_atom": 0.26, "unenhanced_sommerfeld_coefficient_mJ_per_K2_per_mol_of_atoms": 0.61, "density_g_per_cm3": 9.77, "volume_Å3_per_atom": 13.66, "magnetic_order": "none", "formation_energy_with_spin_orbit_eV_per_atom": -1.047, "band_gap_with_spin_orbit_eV": 0.0, "states_at_fermi_level_with_spin_orbit_per_eV_per_atom": 0.26, "dimensions_of_bonding": 3, "is_polar": false, "nearest_neighbours_Å": {"Rh–Al": 2.55, "Ta–Rh": 2.81}, "neighbours": {"Ta": "8 Rh at 2.81 Å and 4 Ta at 2.93 Å [cuboctahedron]", "Rh1": "8 Al at 2.57 Å and 6 Rh (4 at 2.93 and 2 at 3.01 Å)", "Rh2": "4 Al at 2.55 Å, 4 Ta at 2.81 Å and 5 Rh (4 at 2.93 and 1 at 3.06 Å)", "Rh3": "8 Al (4 at 2.55 and 4 at 2.60 Å) and 6 Rh (4 at 2.93, 1 at 3.01 and 1 at 3.06 Å)", "Al1": "8 Rh (4 at 2.55 and 4 at 2.60 Å) and 4 Al at 2.93 Å", "Al2": "8 Rh (4 at 2.55 and 4 at 2.57 Å) and 4 Al at 2.93 Å"}, "shortest_distances_of_other_pairs_Å": {"Ta–Al": 3.39}, "lowest_mixture_of_other_formulas": [{"formula": "TaRh3Al2", "space_group": "P4/mmm", "share_of_atoms": 0.6, "formation_energy_eV_per_atom": -0.972, "structure_is_from": "OQMD"}, {"formula": "RhAl", "space_group": "Pm-3m", "share_of_atoms": 0.4, "formation_energy_eV_per_atom": -1.167, "structure_is_from": "the Materials Project"}], "energy_above_that_mixture_meV_per_atom": -1}, "notes_on_the_results": {"notes": ["No lower state came from starting with parallel or opposed spins. The first, coarse run had moments, which died in the relaxation.", "Its electrons could fill whole bands, but these overlap the next by at least 1.97 eV."]}, "run_times": {"relaxation_and_ground_state": ["The learned potential PET-MAD, first guess at the structure, which DFT may not use (10 atoms): 12 s on 4 vCPUs (Intel Xeon).", "r²SCAN single point, 6 runs (10 atoms): from 8 s (288 k-points, light settings) to 17 s (676 k-points) on 4 vCPUs (AMD EPYC), summing to 77 s.", "r²SCAN single point, 4 runs (20 atoms, 144 k-points, spin-polarised, light settings): 9 to 13 s each on 16 vCPUs (AMD EPYC), summing to 42 s.", "r²SCAN relaxation, 2 runs (10 atoms, 324 k-points, spin-polarised, 5 steps): 14 s each on 16 vCPUs (AMD EPYC).", "r²SCAN single point with band energies (10 atoms, 507 k-points, bands at 169 k-points): 12 s on 16 vCPUs (AMD EPYC).", "r²SCAN single point with density of states (10 atoms, 162 k-points, 1,296-point k-mesh for the density of states): 24 s on 4 vCPUs (Intel Xeon).", "r²SCAN+SOC single point with density of states (10 atoms, 162 k-points, 1,296-point k-mesh for the density of states): 17 s on 16 vCPUs (AMD EPYC).", "Together these used 34 vCPU-minutes."]}}